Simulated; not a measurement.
{"formula": "Re3HS4", "space_group": "C2/m", "property": "spin–orbit splittings at the band edges", "method": {"name": "r²SCAN with spin–orbit coupling", "program": "dft", "known_error": "In our tests on 11 semiconductors with no atom heavier than tellurium, r²SCAN's split-off energies were typically 5% under the measured ones (in Carrier and Wei, arXiv:cond-mat/0403409), while its gaps are usually too narrow, and its spin splittings have had only one test against measurement (Sakano et al., arXiv:1205.3005)."}, "notes": ["The bands, and so the gap, were made self-consistent with spin–orbit coupling, with no atom moved.", "The crystal has an inversion, which with time reversal keeps every level twofold, so no band's spins are split.", "Coordinates of k are in the reciprocal axes of the conventional cell.", "The remaining notes are on the crystal's structure and ground state.", "The gap in r²SCAN is typically 20 to 30% too narrow, by our tests.", "With spin–orbit coupling a gap in r²SCAN is usually too narrow, so it needn't be nearer the real one than the gap without."], "values": {"r²SCAN_gap_without_the_coupling_eV": 1.38, "r²SCAN_gap_with_the_coupling_eV": 1.24, "valence_top_at": "zone-boundary point k = (0, 1, 0)", "conduction_bottom_at": "zone-boundary point k = (0, 0, 0.5)", "valence_spin_splitting_meV": 0, "valence_spin_splitting_coefficient_α_eV_Å": 0, "conduction_spin_splitting_meV": 0, "conduction_spin_splitting_coefficient_α_eV_Å": 0}, "structure": {"cell": {"a": 10.126, "b": 10.364, "c": 6.4, "beta": 111.24}, "sites": [["Re", "4i", 0.0731, 0, 0.3071], ["Re", "8j", 0.1265, 0.1257, 0.9975], ["H", "4e", 0.25, 0.25, 0], ["S", "4i", 0.1823, 0, 0.7247], ["S", "4i", 0.3021, 0, 0.2786], ["S", "8j", 0.0679, 0.2319, 0.2833]], "relaxed_in": "r²SCAN", "starting_structure": "a guess, made by putting other elements into another crystal's structure, and relaxing or resizing it with learned potentials"}, "ground_state": {"method": "r²SCAN", "program": "dft", "energy_above_hull_meV_per_atom": 0, "magnetic_order": "none"}, "notes_on_the_results": {"notes": ["Without the coupling, the valence edge at the zone-boundary point k = (0, 1, 0) has three levels within 203 meV. With it, the second pair of levels there lies 183 meV lower than the first, and the third 228 meV lower. The closest fit to one threefold level has a split-off energy of 89 meV. That doesn't count as a value, since the fit misses one of the levels by 17 meV.", "Without the coupling, the conduction edge at the zone-boundary point k = (0, 0, 0.5) has three levels within 927 meV. With it, the second pair of levels there lies 659 meV higher than the first, and the third 1.08 eV higher. The closest fit to one threefold level has a split-off energy of 488 meV. That doesn't count as a value, since levels so far apart may be unrelated, and fit by chance."]}, "run_times": {"this_property": ["r²SCAN+SOC single point with band energies (16 atoms, 36 k-points, with a search for the band edges over many further k-points): 23 s on 16 vCPUs (Intel Xeon)."]}}